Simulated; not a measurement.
{"formula": "TbY4N5", "space_group": "I4/mmm", "property": "effective masses", "method": {"name": "r²SCAN without spin–orbit coupling or phonons, as the bare bands' conductivity masses, averaged over each edge's carriers at 300 K", "program": "Our DFT code and BoltzTraP2 26.3.1"}, "notes": ["A carrier's mass is the harmonic mean over directions.", "The distance to the next band is the least at one k-point, among the states within 0.1 eV of the edge.", "Real 4f levels, which are left out, can lie within the gap, and then take the place of a band edge.", "Coordinates of k are in the reciprocal axes of the conventional cell.", "The remaining notes are on the crystal's structure and ground state.", "Tb is calculated as trivalent, with its 4f electrons held in the core, so their moment and levels are left out. Its PAW file is pslibrary's, regenerated with an added f projector that was set by agreement with VASP."], "caution": "Some of these results are doubtful; see the notes after them.", "structure": {"cell": {"a": 3.466, "c": 24.509}, "sites": [["Tb", "2a", 0, 0, 0], ["Y", "4e", 0, 0, 0.2001], ["Y", "4e", 0, 0, 0.3997], ["N", "2b", 0, 0, 0.5], ["N", "4e", 0, 0, 0.1004], ["N", "4e", 0, 0, 0.3]], "relaxed_in": "r²SCAN", "starting_structure": "a calculated one from the Alexandria database"}, "values": {"electron_mass_mₑ": 0.22, "electron_masses_by_direction_mₑ": {"in the ab plane": 0.21, "along c": 0.23}, "electron_density_of_states_mass_mₑ": 0.59, "effective_density_of_conduction_states_at_300_K_per_cm3": 1.1e+19, "conduction_bottom_at": "zone-boundary point k = (0, 0, 1)", "distance_to_the_next_conduction_band_eV": 0.24, "hole_mass_mₑ": 0.51, "hole_masses_by_direction_mₑ": {"in the ab plane": 0.48, "along c": 0.56}, "hole_density_of_states_mass_mₑ": 1.2, "effective_density_of_valence_states_at_300_K_per_cm3": 3.2e+19, "valence_top_at": "Γ", "distance_to_the_next_valence_band_eV": 0.0}, "ground_state": {"method": "r²SCAN", "program": "our DFT code", "energy_above_hull_meV_per_atom": 0, "magnetic_order_without_4f_moments": "none"}, "notes_on_the_results": {"notes": ["Two bands meet at the valence top, to within 5 meV.", "The gap of these bands, 0.52 eV, is well under HSE06's, 1.02, so a light band's mass is probably too light.", "The remaining notes are on the crystal's structure and ground state.", "At its size, the gap in r²SCAN is typically 20 to 40% too narrow, by our tests, and can be under half the real one."], "on_the_method": {"known_error": "These bands' gap is far from HSE06's, which our tests don't cover, and a light band's mass can then be off by a factor of two or more."}}, "run_times": {"this_property": ["Our DFT code, r²SCAN single point with band energies, 2 runs (10 atoms, 243 k-points): 10 s (bands at 1 k-point) and 18 s (bands at 51 k-points) on 4 vCPUs (Intel Xeon).", "Our DFT code, r²SCAN single point with band energies, 5 runs (10 atoms, 243 k-points): from 3 s (bands at 154 k-points) to 14 s (bands at 320 k-points) on 16 vCPUs, summing to 34 s.", "BoltzTraP2, band interpolation and Boltzmann transport (10 atoms, 13 bands, 672 irreducible k-points): 23 s on 4 vCPUs (AMD EPYC).", "Together these used 12 vCPU-minutes."]}}